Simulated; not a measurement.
{"formula": "CdTe", "space_group": "F-43m", "property": "point defect", "of": {"defect": "Sb on Te's site"}, "method": {"name": "HSE06 supercell at one k-point, with the atoms relaxed from where r²SCAN+rVV10 left them after a search in PBEsol, and corrected for its size, with r²SCAN+rVV10's changes of energy in a larger supercell of 128 atoms", "program": "VASP 6.6.1, with our DFT code for the band gap and the permittivities, and pydefect 0.10.1 for the correction", "known_error": "Only two deep acceptors' levels were checked, which were 0.06 and 0.13 eV deeper than measured; it binds localised holes less deeply than our study in r²SCAN, by up to 2 eV in the widest gaps; those tests had no larger supercell and no relaxation in the hybrid."}, "notes": ["Charges from +1 to −1 were calculated, in a supercell of 54 atoms whose images lie 13.8 Å apart. There, at one mean-value k-point, away from Γ, VASP relaxed nine defect structures with PBEsol, and then, with r²SCAN+rVV10, the best at each charge that the defect held. A relaxation stops, often at its first step in the second functional, once it is predicted to gain under 4 meV more in the first or 8 meV in the second, and that gain is counted. One that runs out of steps may have up to 50 meV left. The size correction (after Kumagai and Oba) uses a static permittivity of 10.5.", "Only the nearest neighbours are listed, so longer bonds may be left out.", "The remaining notes are on the crystal's structure and ground state.", "Without spin–orbit coupling, a narrow gap in r²SCAN+rVV10 of a compound of Sb, Te, Hg or Tl can be too wide as well as too narrow.", "With spin–orbit coupling a gap in r²SCAN+rVV10 is usually too narrow, so it needn't be nearer the real one than the gap without."], "caution": "Some of these results are doubtful; see the notes after them.", "values": {"host_band_gap_eV": 1.57, "stable_charges": [1, 0, -1], "further_charges_may_be_stable": true, "transition_levels": [{"charges": "+1/0", "above_valence_band_eV": 0.07, "below_conduction_band_eV": 1.51}, {"charges": "0/-1", "above_valence_band_eV": 0.43, "below_conduction_band_eV": 1.15}], "capture_of_a_carrier": {"charge_before": 0, "captures": "electron", "zero_phonon_line_eV": 1.15, "relaxation_energy_eV": 0.25, "mean_phonon_energy_meV": 16, "huang_rhys_factor": 15.2, "classical_barrier_to_nonradiative_capture_eV": 0.81, "emission_peak_if_radiative_eV": 0.9, "emission_width_at_300_K_eV": 0.27}}, "measured": ["Measured on CdTe (F-43m): defect level above the valence band 103 meV (single crystal, for Sb, acceptor, Sb on Te site, temperature-dependent Hall).", "Measured on CdTe (F-43m): defect level above the valence band 0.29 eV (single crystal, for Sb, acceptor, Te site, Hall effect and PL).", "Measured on CdTe (F-43m): defect level above the valence band 0.262 eV (single crystal, for Sb, acceptor, probably Sb on Te site, temperature-dependent conductivity).", "Measured on CdTe (F-43m): defect level above the valence band 280 meV (for Sb, acceptor ionization energy, Te site).", "Measured on CdTe (F-43m): defect level above the valence band 103 meV (single crystal, for Sb, acceptor, Te site, (0/-), temperature-dependent Hall)."], "structure": {"cell": {"a": 6.52}, "sites": [["Cd", "4a", 0, 0, 0], ["Te", "4c", 0.25, 0.25, 0.25]], "relaxed_in": "r²SCAN+rVV10", "starting_structure": "a measured one from the Crystallography Open Database"}, "ground_state": {"method": "r²SCAN+rVV10", "program": "our DFT code", "energy_above_hull_meV_per_atom": 0, "magnetic_order": "none"}, "notes_on_the_results": {"notes": ["VASP then relaxed the perfect cell and four of the defect's structures in HSE06, on the same lattice but without dispersion forces. The perfect cell's atoms hardly moved. The valence-band top is the perfect cell's highest level, moved by r²SCAN's step from its k-point to the true top, and the gap of 1.6 eV is HSE06's by our DFT code. These values leave out spin–orbit coupling, which narrows the ground state's gap by 0.26 eV.", "With r²SCAN+rVV10, VASP also relaxed the states that are stable or nearly so in a larger supercell, of 128 atoms whose images lie 18.4 Å apart, and corrected them likewise. That changed their energies by +0.20 eV at +1, +0.08 eV at 0 and −0.01 eV at −1. HSE06 wasn't run in that cell, and its energies at those charges are given the same changes.", "As the Fermi level rises through the gap, the defect's charge goes from +1 to 0, then −1. (+1/0) lies 0.07 eV above the valence-band top and 1.51 eV below the conduction-band bottom. (0/−1) lies 0.43 eV above the valence-band top and 1.15 eV below the conduction-band bottom.", "Counting from the valence-band top, the study from r²SCAN+rVV10's energies, in the same gap, has (0/−1) at 0.52 eV. That study's energy at a charge of 0 isn't plain r²SCAN's, whose self-interaction tends to spread a carrier. The trapped hole's energy is taken from its orbital, as calculated in the same structure without that carrier.", "At a charge of −1, it has 4 Cd at 2.72 Å, where Te had 4 Cd at 2.82 Å. At a charge of 0, with one unpaired electron and 40% of the atoms' spin on one Sb, it has 4 Cd at 2.74 to 2.86 Å, where Te had 4 Cd at 2.82 Å. At a charge of +1, it has 4 Cd at 2.80 to 3.02 Å and 1 Te at 2.84 Å, where Te had 4 Cd at 2.82 Å, and lies 0.7 Å off the site, and one Te atom has moved 1.2 Å towards the defect's site.", "The defect's own relaxation in HSE06 gained 0.02 eV at +1, 0.01 eV at 0 and 0.00 eV at −1. With self-interaction taken out, the study in r²SCAN traps a hole 0.52 eV from the valence-band top, at a charge of 0. Methods can differ by half an eV or more on such a carrier, even on one structure.", "At a charge of 0 the defect can capture an electron from the conduction-band bottom, which frees 1.15 eV. The atoms then move, by 4.0 amu^½ Å in mass-weighted distance, and give 0.25 eV to phonons, so the emission peaks at 0.90 eV. Of that relaxation, 0.07 eV is the correction for the cell's size, mostly for the ions' polarisation beyond it. The motion and its forces are only those within the cell. By the forces that set off that motion, the phonons' mean energy is 16 meV, and so the Huang–Rhys factor is 15. That makes the band 0.15 eV wide at half its height in the cold, and 0.27 eV at 300 K. The two states' parabolas cross 0.81 eV up, which is the classical barrier to capture without light. Any error in HSE06's gap passes into these energies. Stiff modes rule the phonons' mean energy, so the Huang–Rhys factor is a lower bound. In our one test, HSE06 put the emission of C in GaN 0.6 eV too low.", "No starting structure put a second hole into the first one's distortion, so a state with two may lie lower than any here, which would deepen its level or add one.", "The level (+1/0) lies so near the valence-band top that the charge +1 may not be stable."]}, "run_times": {"this_property": ["Our DFT code, r²SCAN single point, 2 runs (2 atoms): 2 s (5×5×5 k-mesh) and 3 s (8×8×8 k-mesh) on 4 vCPUs (Intel Xeon 6975P-C).", "Our DFT code, r²SCAN single point with band energies, 3 runs (2 atoms): from 3 s (7×7×7 k-mesh, bands at 4 k-points) to 5 s (5×5×5 k-mesh, bands at 2 k-points) on 4 vCPUs, summing to 12 s.", "Our DFT code, HSE06 single point (2 atoms, 6×6×6 k-mesh): 4 s on 16 vCPUs (AMD EPYC).", "Our DFT code, r²SCAN DFPT Γ-point phonons, permittivity and Born charges with their ground state (2 atoms, 7×7×7 k-mesh, 10×10×10 k-mesh for the density and further k-points of its own for the field's response): 36 s on 4 vCPUs (AMD EPYC).", "pydefect, finite-size charge corrections, 19 runs: 2 to 3 s each on 4 vCPUs, summing to 41 s.", "Its runs, timed or not, include those on the perfect crystal, and the semilocal search for the defect's structures."]}}